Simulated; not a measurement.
{"title": "the first reaction of H• near the Ge–Si back bond of (*Si)₂(*SiH)GeH, on Si₀.₅Ge₀.₅(100)-(2×1), with one H on each dimer atom, at site 3", "sort": "an etchant's first reaction at a bond", "process": "chemical etching, by neutral molecules or atoms in a vacuum, with no ions, light or solvent", "equation": "the surface + H(g) → H (on its neighbour Si47), with the surface's Ge38–Si47 parted", "notation": "A star marks an atom that is bound to the rest of the solid, a dot a dangling bond, and (g) one molecule or atom in the gas.", "surface": "Si₀.₅Ge₀.₅(100)-(2×1), with one H on each dimer atom.", "molecules": ["H, hydrogen atom"], "method": {"slab": "The slab was cut from the bulk crystal, with 7 atomic layers and an H-capped back. The lowest 2 layers and their H are held. For this record DFT relaxed all but the 32 held atoms of the slab's 80 (Ge₂₈Si₂₈H₂₄), in a periodic cell of 11.07 by 11.07 Å at 90° (1.22 nm²) that is 25 Å high.", "dft": "Plane-wave PAW DFT, with a cutoff of 510 eV (around which the plane waves fade out), a 2×2 mesh of k-points shifted from Γ by 0.5 and 0.5 of a step, Gaussian smearing of 0.01 eV and a dipole correction. Each gas is one molecule in a box, at the same cutoff. Structures were converged on r²SCAN+rVV10's own forces, to 0.03 eV/Å unless a doubt says otherwise, by our optimiser, in which a learned potential only chooses the next point. Each energy is then a single point with a search for lower electronic states, magnetic ones included. The values in HSE06-D3(BJ), rev-vdW-DF2 and RPBE are such single points on r²SCAN+rVV10's structures, and not those methods' own minima or saddles. RPBE has no dispersion term, so can put a state that dispersion binds, as it does a large adsorbed molecule, far too high.", "search": "Paths were searched with the potential PET-MAD (PET-MAD-S 1.6, learned from r²SCAN without spin), with D3(BJ) added. From 3 choices of reacting atoms it relaxed 80 poses with the bonds half made, tried to climb from 7 of them to saddles, and drove the bonds from 10 other starts, and found 6 paths, repeats included. The choices were of these sorts: at the reacting atom; at its neighbour. One of the lowest paths was then tried in DFT. A lower path, or another reaction altogether, may exist. Any barrier between the gas and the path's start wasn't searched for in DFT. Beside those counts, a second search from 25 new starts, with another learned potential, offered DFT no further path. Paths that begin after some other reaction were refused.", "clusters": "A value “on a cluster” is the slab's in HSE06-D3(BJ), plus the named method's less HSE06-D3(BJ)'s on H19Ge6Si4, which is cut from each structure around the reacting atoms, with H on its 14 cut bonds. A gas is its own cluster. Those runs are the DFT code's, all-electron and scalar-relativistic, with the functionals in x2c-TZVPPall with added diffuse functions, and with no counterpoise correction. Whatever the cluster leaves out, such as most of a molecule's binding by dispersion, stays the hybrid's. As a test of the cut, the change from r²SCAN+rVV10 to HSE06-D3(BJ) in the reaction energy differs by 0.02 eV between cluster and slab, or 1% of that value.", "zero_point_terms": "They are harmonic, from the vibrations of 8 atoms at and around the reacting bonds, with all the others held.", "warnings": "The optimiser's points go through the program's interface for dynamics, which can warn of a trajectory's energy whenever the search jumps to an unrelated structure. A real change of electronic state at a given structure shows against its single point, and is then listed as a doubt."}, "known_errors": ["For five abstractions of H from silanes and germane by H or Br atoms in the gas, whose measured activation energies are 0.03 to 0.22 eV, r²SCAN+rVV10 and HSE06-D3(BJ) gave no barrier, and CCSD(T) on r²SCAN+rVV10's paths was 67% too low, so all missed our mark. The highest step of one atom's removal didn't predict the measured activation energies of eight whole etches of Si and SiO₂, and missed our mark. Three of those, all by halogens or their atoms, had a stage for which no path to a stable product was found, and the other five were off by 0.8 eV on average (about 80%).", "In a random 44 steps with a whole barrier, a harder search from another seed moved that by a mean 0.04 eV (3%), and lowered no highest saddle by over 0.05 eV, but in two it found only a barrier 0.3 or 0.5 eV (5 or 48%) higher. Of eight with a partial or stray path, it lowered one by 1.05 eV (75% of those barriers' mean). Of 11 with no barrier, it gave a saddle in one. ", "Energies are electronic ones, extrapolated to no smearing, with no zero-point, thermal or entropy terms and no spin–orbit coupling. They hold for this slab and coverage, and the slab's size wasn't varied for this case.", "Only this bond was searched, so the etchant may react more easily at another. "], "doubts": ["Semilocal DFT spreads an unpaired electron too widely, which usually lowers a radical's barriers, and can remove them.", "The alloy is one random arrangement, with each layer half Ge and every dimer Si–Ge, whereas Ge gathers at a real face.", "Some of these results are doubtful; see the notes after them."], "reacting_bonds": {"mechanism_searched": "A search for the cleavage of just this bond found no path from the whole etchant and surface. So this one asked only for the radical's binding to either of its atoms, and the equation tells what followed. A further try then did find a path for that cleavage, which has a record of its own.", "how_the_search_began": "at its neighbour", "bonds_to_form": ["Si47–H81"]}, "outcome": "No barrier was found along this path. DFT followed it downhill to the reacted state. It starts 0.10 eV below the reactants apart, with the gas's nearest atom 2.4 Å from one of the surface's.", "values": [{"quantity": "barrier from the path's start to its end", "definition": "No saddle was found, in r²SCAN+rVV10. The other methods didn't test that.", "eV": {"r²SCAN+rVV10": 0.0}}, {"quantity": "reaction energy", "definition": "The energy of the path's end less that of the reactants apart. It's negative where the step releases energy. The product is the minimum in which this path ends, and may not be the lowest.", "eV": {"r²SCAN+rVV10": -1.19, "HSE06-D3(BJ)": -1.07, "RPBE": -1.11, "ωB97M-V on a cluster": -1.14}, "zero_point_term_to_add_eV": {"r²SCAN+rVV10": 0.19}}], "notes": ["RPBE's values are less sure, since the program warned of the path's end (changed spin)."], "states": {"about": "All of these are r²SCAN+rVV10's, unless a key names another method. An atom's number is its place in the cell, and a bonded neighbour is any atom within about 1.3 times the sum of the covalent radii, which at a saddle can be a mere contact. Energies count from the surface before the step, with any arriving gas far away. Stiff vibrations are the harmonic ones above 1300 cm⁻¹, of the atoms around the reacting bonds alone. Bader's charges are left out where their basins were doubtful, and on a slab with covalent bonds between like atoms, where their signs can mislead. Löwdin's are on another scale, and are too positive by the electrons that their orbitals miss, as their mean shows. Atoms' moments are Hirshfeld's. A slab's gap and edges are those of the whole thin slab at its k-points, surface states and underside included, so they aren't the material's own. Those points omit Γ, so they can overstate even the slab's gap, and serve only to compare states. The dipole is the whole cell's, and is positive where its positive end is on top.", "in_order": [{"state": "the surface before the step", "is": "a minimum", "stiff_vibrations_per_cm": [2062, 2158], "bonded_neighbours_Å": {"Si47": "Si55 2.35, Ge38 2.38, Ge50 2.40, Ge39 2.41"}, "loewdin_charges_e": {"Si47": 0.09, "mean of all atoms": 0.03}, "gap_eV": {"r²SCAN+rVV10": 1.68, "HSE06-D3(BJ)": 2.07}, "band_edges_from_the_vacuum_eV": {"r²SCAN+rVV10": {"highest_filled": -5.06, "lowest_empty": -3.38}, "HSE06-D3(BJ)": {"highest_filled": -5.27, "lowest_empty": -3.2}}, "dipole_e_Å": 0.01}, {"state": "the arriving gas", "is": "an atom of H", "bonded_neighbours_Å": {"H81": "none"}, "loewdin_charges_e": {"H81": 0.0, "mean of all atoms": 0.0}, "moments_muB": {"molecule": 1.0, "H81": 1.0}}, {"state": "the path's start", "is": "no minimum, but the point from which DFT's free relaxation began, as the potential's search placed it", "energy_eV": -0.1, "lengths_Å": {"Si47–H81": 3.4}}, {"state": "the path's end", "is": "a minimum", "energy_eV": -1.19, "lengths_Å": {"Si47–H81": 1.51}, "stiff_vibrations_per_cm": [2017, 2043, 2144], "bonded_neighbours_Å": {"Si47": "H81 1.51, Si55 2.37, Ge50 2.41, Ge39 2.44", "H81": "Si47 1.51"}, "loewdin_charges_e": {"Si47": 0.15, "H81": -0.07, "mean of all atoms": 0.03}, "moments_muB": {"cell": 1.0, "Ge38": 0.39}, "gap_eV": {"r²SCAN+rVV10": 0.52, "HSE06-D3(BJ)": 0.82}, "dipole_e_Å": -0.05, "other_bonds_since_the_reactants": "Ge38–Si47 parted"}]}, "structures": {"about": "Positions in Å of the reacting groups and the atoms that hold them, with the vacuum along +z. The minima and saddles are r²SCAN+rVV10's. The slab is periodic in its plane, so two bonded atoms may be printed a cell apart.", "the path's start": "Ge38 11.05 8.33 12.37; Ge39 8.34 11.06 12.64; Si47 9.78 9.61 13.92; Ge50 8.80 7.78 15.12; Si55 11.58 10.59 15.08; H81 8.91 10.42 17.11", "the path's end": "Ge38 11.04 8.34 12.37; Ge39 8.37 11.03 12.64; Si47 9.47 9.93 14.52; Ge50 8.79 7.71 15.19; Si55 11.65 10.60 15.15; H81 8.71 10.69 15.58"}, "notes_on_the_results": {"doubts": ["By the path's end, Ge38–Si47 parted too. The search didn't ask for that, and the energies include it."]}, "run_times": ["search for the step's paths with the learned potential PET-MAD and D3(BJ), 2 runs (81 atoms): 798 to 1,592 s each on 16 vCPUs (AMD EPYC, Intel Xeon).", "starts for a second search with the learned potential PET-MAD and D3(BJ), 2 runs (81 atoms): 91 to 94 s each on 8 vCPUs (Intel Xeon).", "searches for saddles and their ends with a learned potential, and not DFT, 2 runs (81 atoms): 13 to 37 s each on one shared H100.", "search for the lowest product with the learned potential PET-MAD and D3(BJ) (81 atoms): 131 s on 16 vCPUs (Intel Xeon).", "r²SCAN+rVV10 relaxation, with the learned potential PET-MAD choosing the steps, 6 runs (80 to 81 atoms): 28 to 593 s each on 16 vCPUs (AMD EPYC, Intel Xeon).", "r²SCAN+rVV10 single point, with a search for lower electronic states, 10 runs (80 to 81 atoms): 54 to 519 s each on 16 vCPUs (AMD EPYC, Intel Xeon).", "r²SCAN+rVV10 relaxation of a molecule in the DFT code, with the learned potential PET-MAD choosing the steps (1 atoms): 36 s on 8 vCPUs (AMD EPYC).", "r²SCAN+rVV10 single point of a molecule in the DFT code, with a search for lower electronic states (1 atoms): 39 s on 8 vCPUs (AMD EPYC).", "rev-vdW-DF2 single point of a molecule in the DFT code, with a search for lower electronic states (1 atoms): 11 s on 8 vCPUs (AMD EPYC).", "RPBE single point of a molecule in the DFT code, with a search for lower electronic states (1 atoms): 8 s on 8 vCPUs (AMD EPYC).", "HSE06-D3(BJ) single point of a molecule in the DFT code, with a search for lower electronic states (1 atoms): 8 s on 8 vCPUs (AMD EPYC).", "rev-vdW-DF2 single point, with a search for lower electronic states, 5 runs (80 to 81 atoms): 64 to 277 s each on 16 vCPUs (AMD EPYC, Intel Xeon, Intel Xeon Platinum 8259CL).", "RPBE single point, with a search for lower electronic states, 5 runs (80 to 81 atoms): 58 to 138 s each on 16 vCPUs (AMD EPYC, Intel Xeon).", "HSE06-D3(BJ) single point, with a search for lower electronic states, 2 runs (80 atoms): 15 to 19 s each on one H200.", "HSE06-D3(BJ) single point, with a search for lower electronic states (81 atoms): 17 s on one H100.", "r²SCAN+rVV10 force constants by finite differences in the DFT code, 6 runs (80 to 81 atoms): 534 to 2,015 s each on 16 vCPUs (AMD EPYC, Intel Xeon, Intel Xeon Platinum 8259CL).", "r²SCAN+rVV10 force constants by finite differences in the DFT code (1 atoms): 29 s on 8 vCPUs (AMD EPYC).", "r²SCAN+rVV10 search for saddles and their ends in the DFT code, with the learned potential PET-MAD choosing the steps (81 atoms): 357 s on 16 vCPUs (AMD EPYC).", "HSE06-D3(BJ) single point, with a search for lower electronic states, 2 runs (81 atoms): 584 to 1,301 s each on 16 vCPUs (AMD EPYC, Intel Xeon).", "single points of a molecule or a capped cluster in HSE06-D3(BJ), ωB97M-V, r²SCAN+rVV10, in a triple-zeta basis, in the DFT code, 5 runs (1 to 29 atoms): 4 to 212 s each on 8 vCPUs (AMD EPYC, AMD EPYC 9755, Intel Xeon).", "search for open lines to the bond with the learned potential PET-MAD and D3(BJ) (81 atoms): 278 s on 16 vCPUs (Intel Xeon).", "r²SCAN+rVV10 search for a direct attack in the DFT code, with the learned potential PET-MAD choosing the steps, 5 runs (81 atoms): 458 to 1,802 s each on 16 vCPUs (AMD EPYC, Intel Xeon).", "first guesses at the step's saddles with the learned potential PET-MAD and D3(BJ) (81 atoms): 108 s on 16 vCPUs (AMD EPYC).", "relaxations with a learned potential, and not DFT (81 atoms): 9 s on one shared H100.", "checks of the proposed structures with the learned potential PET-MAD and D3(BJ) (81 atoms): 22 s on 8 vCPUs (AMD EPYC).", "search for an intact product with the learned potential PET-MAD and D3(BJ) (81 atoms): 300 s on 16 vCPUs (AMD EPYC).", "CCSD(T) of a molecule or a capped cluster in a triple-zeta basis, with MP2 in a quadruple-zeta one, in the DFT code, 2 runs (25 to 26 atoms): 229 to 955 s each on 32 vCPUs (AMD EPYC 9755).", "CCSD(T) of a molecule or a capped cluster in a triple-zeta basis, with MP2 in a quadruple-zeta one, in the DFT code (1 atoms): 3 s on 8 vCPUs (AMD EPYC)."]}